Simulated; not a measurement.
{"formula": "Cs2PdCl4", "space_group": "P4/mmm", "property": "infrared spectrum", "method": {"name": "r²SCAN+rVV10, from the harmonic vibrations at Γ and the Born charges, with the response to a field in r²SCAN", "program": "dft", "known_error": "In our tests of r²SCAN on 200 measured infrared and Raman lines of 41 crystals, half of the frequencies were within 1.6% and nine in ten within 7%, soft ones worst, but no intensity was compared with a measurement."}, "notes": ["Only a few kinds of bond are examined in naming a mode's motion, so it may also stretch others.", "The lines are at their harmonic, transverse frequencies. Stability away from Γ wasn't calculated. Intensities are areas, averaged over directions and for a mole of the formula as it's written. A relative one has the largest as 100, and is null where symmetry forbids the line. Brackets give the direction of the field that is absorbed. Only the main shares of the kinetic energy are given.", "The remaining notes are on the crystal's structure and ground state.", "In our tests on compounds of Rh, Ir, Pd, Pt or Au with oxygen or a halogen, the gap in r²SCAN+rVV10 was typically 30 to 50% narrower than HSE06's, which may itself be too wide."], "values": {"infrared_active_lines": 6, "strongest_line_cm-1": 315, "its_intensity_km_per_mol": 180, "total_intensity_km_per_mol": 360, "highest_polar_longitudinal_frequency_cm-1": 326, "lines": [{"frequency_cm-1": 59, "symmetry": "Eu (⊥ c)", "relative_intensity": 3, "raman_active": false, "kinetic_energy": "Cs 83%"}, {"frequency_cm-1": 64, "symmetry": "B2u", "relative_intensity": null, "raman_active": false, "kinetic_energy": "Cs 100%"}, {"frequency_cm-1": 71, "symmetry": "Eu (⊥ c)", "relative_intensity": 42, "raman_active": false, "kinetic_energy": "Cs 62%, Pd 20%, Cl 18%"}, {"frequency_cm-1": 83, "symmetry": "A2u (∥ c)", "relative_intensity": 21, "raman_active": false, "kinetic_energy": "Pd 47%, Cs 44%"}, {"frequency_cm-1": 96, "symmetry": "Eg", "relative_intensity": null, "raman_active": true, "kinetic_energy": "Cl 100%", "motion": "turns PdCl₄ groups"}, {"frequency_cm-1": 110, "symmetry": "A2g", "relative_intensity": null, "raman_active": false, "kinetic_energy": "Cl 100%", "motion": "turns PdCl₄ groups"}, {"frequency_cm-1": 119, "symmetry": "B1u", "relative_intensity": null, "raman_active": false, "kinetic_energy": "Cl 100%", "motion": "bends PdCl₄ groups"}, {"frequency_cm-1": 158, "symmetry": "A2u (∥ c)", "relative_intensity": 26, "raman_active": false, "kinetic_energy": "Cl 63%, Pd 33%", "motion": "bends PdCl₄ groups"}, {"frequency_cm-1": 183, "symmetry": "Eu (⊥ c)", "relative_intensity": 8, "raman_active": false, "kinetic_energy": "Cl 92%", "motion": "bends PdCl₄ groups"}, {"frequency_cm-1": 192, "symmetry": "B1g", "relative_intensity": null, "raman_active": true, "kinetic_energy": "Cl 100%", "motion": "bends PdCl₄ groups"}, {"frequency_cm-1": 263, "symmetry": "B2g", "relative_intensity": null, "raman_active": true, "kinetic_energy": "Cl 100%", "motion": "stretches Pd–Cl antisymmetrically"}, {"frequency_cm-1": 295, "symmetry": "A1g", "relative_intensity": null, "raman_active": true, "kinetic_energy": "Cl 100%", "motion": "stretches Pd–Cl symmetrically"}, {"frequency_cm-1": 315, "symmetry": "Eu (⊥ c)", "relative_intensity": 100, "raman_active": false, "kinetic_energy": "Cl 55%, Pd 45%", "motion": "stretches Pd–Cl antisymmetrically"}]}, "structure": {"cell": {"a": 7.396, "c": 4.604}, "sites": [["Cs", "2e", 0, 0.5, 0.5], ["Pd", "1a", 0, 0, 0], ["Cl", "4j", 0.2218, 0.2218, 0]], "relaxed_in": "r²SCAN+rVV10", "starting_structure": "a measured one from the Crystallography Open Database"}, "ground_state": {"method": "r²SCAN+rVV10", "program": "dft", "energy_above_hull_meV_per_atom": 8, "magnetic_order": "none"}, "notes_on_the_results": {"notes": ["By symmetry, the optical modes are A1g + B1g + B2g + Eg, seen in Raman spectra alone; 2A2u + 4Eu, seen in infrared spectra alone; and A2g + B1u + B2u, seen in neither.", "The Born charges, as means over directions and each element's atoms, are 1.28 for Cs, 0.78 for Pd and −0.83 for Cl. A line's dipole needn't follow from the mean Born charges, since their principal values run from 0.73 to 1.65 for Cs, from −0.09 to 1.22 for Pd and from −1.21 to −0.58 for Cl."]}, "run_times": {"this_property": ["r²SCAN+rVV10 finite-difference Γ-point phonons with their ground state (7 atoms, 54 k-points): 18 s on 16 vCPUs (Intel Xeon).", "r²SCAN DFPT permittivity and Born charges with their ground state (7 atoms, 54 k-points, further k-points of its own for the field's response): 17 s on 4 vCPUs (AMD EPYC).", "Together these used 5.9 vCPU-minutes."]}}